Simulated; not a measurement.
{"formula": "K3Tl(SO4)2", "space_group": "P-3m1", "property": "orbital make-up of the electronic states", "method": {"name": "r²SCAN, with Löwdin's projections of the states", "program": "our DFT code", "known_error": "In our tests on 61 crystals, our DFT code and VASP agreed within 0.05 eV on a centre and 1 point on a share nine times in ten, but another choice of orbitals often changes a share by 10 to 60% of itself, and typically moves a centre by 0.1 eV, or by 0.3 for an early metal's d and 0.7 for a metal's p."}, "notes": ["Our DFT code projects the states on free atoms' orbitals, made orthogonal by Löwdin's method, and our own script averages over energy, so counts and shares are approximate.", "A shell's centre is the mean energy of the middle 80% of its filled states, over all its element's atoms, and its marks are the means around their 10% and 90% points. Its count includes its share of the bonds, so a formally empty shell has one too.", "What a shell has below the lowest energy that is counted, as in the 2s bands of N, O and F, is left out, so its count can be short.", "Energies are from the valence-band top, and states are counted down to −12 eV, or −17 for K 3p and Tl 6s. A shell may have gaps between its marks, so its centre is a mean and needn't be a level. Weight in a distant band can pull a mark far out, and the centre too.", "The shares of the highest filled and the lowest empty state are means over any states that are degenerate with them. Those within 0.3 eV can differ, since a flatter band nearby can outweigh that state.", "The rest of the states lies in shells that aren't named, such as most elements' outer s, or in no orbital, as between the atoms. Most metals' empty p shells aren't projected on, so their neighbours' counts and shares take in part of that weight.", "These states are calculated without spin–orbit coupling, which would split Tl 6p.", "The remaining notes are on the crystal's structure and ground state.", "The gap in r²SCAN is typically 20 to 30% too narrow, by our tests.", "With spin–orbit coupling a gap in r²SCAN is usually too narrow, so it needn't be nearer the real one than the gap without."], "values": {"filled_shells": {"K 3p": {"electrons_per_atom": 6.0, "centre_eV": -11.71, "lower_mark_eV": -11.9, "upper_mark_eV": -11.4}, "Tl 6s": {"electrons_per_atom": 1.9, "centre_eV": -2.53, "lower_mark_eV": -5.9, "upper_mark_eV": -0.5}, "Tl 6p": {"electrons_per_atom": 0.5, "centre_eV": -4.57, "lower_mark_eV": -9.5, "upper_mark_eV": -1.0}, "S 3p": {"electrons_per_atom": 1.2, "centre_eV": -5.94, "lower_mark_eV": -6.5, "upper_mark_eV": -4.1}, "O 2p": {"electrons_per_atom": 4.9, "centre_eV": -2.69, "lower_mark_eV": -6.5, "upper_mark_eV": -0.4}}, "shares_within_0.3_eV_of_the_valence_band_top_percent": {"O 2p": 86, "Tl 6s": 12, "the rest": 2}, "shares_within_0.3_eV_of_the_conduction_band_bottom_percent": {"Tl 6p": 72, "O 2p": 7, "S 3p": 1, "the rest": 20}, "shares_of_the_highest_filled_state_percent": {"O 2p": 82, "Tl 6s": 16, "the rest": 2}, "shares_of_the_lowest_empty_state_percent": {"Tl 6p": 72, "O 2p": 6, "S 3p": 1, "the rest": 22}}, "structure": {"cell": {"a": 5.762, "c": 8.343}, "sites": [["K", "1a", 0, 0, 0], ["K", "2d", "1/3", "2/3", 0.2786], ["Tl", "1b", 0, 0, 0.5], ["S", "2d", "1/3", "2/3", 0.7988], ["O", "2d", "1/3", "2/3", 0.9746], ["O", "6i", 0.1929, 0.8071, 0.7375]], "relaxed_in": "r²SCAN", "starting_structure": "a calculated one, made by putting other elements into a structure from the Materials Project or the Crystallography Open Database and relaxing it with the learned potential PET-OMat"}, "ground_state": {"method": "r²SCAN", "program": "our DFT code", "energy_above_hull_meV_per_atom": 47, "magnetic_order": "none"}, "notes_on_the_results": {"notes": ["The highest energy at which K 3p holds most of the states is −11.38 eV, and the next band begins 1.60 eV above that."]}, "run_times": {"this_property": ["Our DFT code, r²SCAN single point with density of states (14 atoms, 75 k-points, 847-point k-mesh for the density of states): 13 s on 16 vCPUs (Intel Xeon)."]}}